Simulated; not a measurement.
{"formula": "Sr6CuZn", "space_group": "Amm2", "property": "relaxed structure and formation energy", "method": {"name": "r²SCAN", "program": "dft", "known_error": "On alloys and other crystals with few anions or none in our tests, it missed measured formation enthalpies by 0.05 eV per atom and volumes by 1.5% on average. Its competing phases and elements may have used any of our builds. Put on one zero, their energies agreed within 0.13 meV per atom in nine of ten, but about one magnetic run in fifty ended in another state."}, "notes": ["A learned potential took the relaxation's first steps, and DFT finished it. No distortion of lower symmetry was looked for, except any that an order of spins or orbitals brings, so the crystal may be unstable against one.", "The hull is built from a list of measured and predicted phases of these elements, in the same method. Most of those were relaxed by a learned potential and then loosely by DFT, which in a few left the potential's cell as it was.", "In our tests the cohesive energies of 22 transition metals missed by 0.4 eV per atom on average, and a compound carries its elements' errors in proportion.", "The states at the Fermi level are averaged over about 0.1 eV.", "A label such as Sr1 counts that element's sites, in the structure's order.", "The formation energy is relative to fcc Sr (ferromagnetic in r²SCAN, unlike the real metal; the moments lower that metal by about 8 meV per Sr atom), fcc Cu and hcp Zn.", "Our list of phases has no other structure of this formula, so none was compared.", "r²SCAN can give a metal moments that are too large, or that the real one lacks, and can choose the wrong order."], "structure": {"cell": {"a": 4.318, "b": 11.614, "c": 14.659}, "sites": [["Sr", "2a", 0, 0, 0], ["Sr", "2b", 0.5, 0, 0.2435], ["Sr", "4d", 0, 0.1837, 0.7516], ["Sr", "4e", 0.5, 0.1774, 0.4991], ["Cu", "2a", 0, 0, 0.5923], ["Zn", "2b", 0.5, 0, 0.6683]], "relaxed_in": "r²SCAN", "before_relaxation": {"source": "a calculated one from the Alexandria database", "space_group": "Amm2", "cell": {"a": 4.355, "b": 11.605, "c": 14.258}, "sites": [["Sr", "2a", 0, 0, 0], ["Sr", "2b", 0.5, 0, 0.2466], ["Sr", "4d", 0, 0.1896, 0.7523], ["Sr", "4e", 0.5, 0.1798, 0.5025], ["Cu", "2a", 0, 0, 0.5914], ["Zn", "2b", 0.5, 0, 0.6787]]}}, "values": {"formation_energy_eV_per_atom": -0.011, "energy_above_hull_meV_per_atom": 58, "cohesive_energy_eV_per_atom": 2.03, "band_gap_eV": 0.0, "states_at_fermi_level_per_eV_per_atom": 0.91, "unenhanced_sommerfeld_coefficient_mJ_per_K2_per_mol_of_atoms": 2.15, "density_g_per_cm3": 2.96, "volume_Å3_per_atom": 45.94, "magnetic_order": "ferrimagnetic", "kind_of_order_is_decided_in_this_method": true, "net_moment_μB_per_formula_unit": 0.04, "dimensions_of_bonding": 3, "is_polar": true, "nearest_neighbours_Å": {"Cu–Zn": 2.43, "Sr–Cu": 3.16, "Sr–Zn": 3.22, "Sr–Sr": 4.12}, "neighbours": {"Sr1": "10 Sr (2 at 4.17, 2 at 4.22 and 6 at 4.32 Å)", "Sr2": "10 Sr at 4.17 to 4.32 Å", "Sr3": "1 Cu at 3.16 Å, 2 Zn at 3.27 Å and 8 Sr at 4.22 to 4.32 Å", "Sr4": "1 Zn at 3.22 Å, 2 Cu at 3.28 Å and 8 Sr (1 at 4.12, 3 at 4.28 and 4 at 4.32 Å)", "Cu": "2 Zn at 2.43 Å (125° apart) and 6 Sr (2 at 3.16 and 4 at 3.28 Å)", "Zn": "2 Cu at 2.43 Å (125° apart) and 6 Sr (2 at 3.22 and 4 at 3.27 Å)"}, "lowest_mixture_of_other_formulas": [{"formula": "Sr", "share_of_atoms": 0.5}, {"formula": "SrCu", "space_group": "P6_3/mmc", "share_of_atoms": 0.25, "formation_energy_eV_per_atom": -0.076, "structure_is_from": "the Materials Project"}, {"formula": "SrZn", "space_group": "Pnma", "share_of_atoms": 0.25, "formation_energy_eV_per_atom": -0.201, "structure_is_from": "the Materials Project"}], "energy_above_that_mixture_meV_per_atom": 58}, "run_times": {"relaxation_and_ground_state": ["The learned potential PET-MAD, first guess at the structure, which DFT may not use (8 atoms): 9 s on 4 vCPUs (AMD EPYC).", "r²SCAN single point, 4 runs (8 atoms): from 14 s (90 k-points, light settings) to 82 s (90 k-points, spin-polarised, light settings) on 4 vCPUs, summing to 3.5 min.", "r²SCAN relaxation, 4 runs (8 atoms): from 28 s (120 k-points, 6 steps) to 2.4 min (288 k-points, spin-polarised, 4 steps) on 16 vCPUs (AMD EPYC), summing to 4.4 min.", "r²SCAN single point with band energies (8 atoms, 288 k-points, bands at 113 k-points, spin-polarised): 1.7 min on 16 vCPUs (AMD EPYC).", "Together these used 1.9 vCPU-hours."]}}